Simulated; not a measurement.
{"reaction": "[RuO₂F₂(OH)]⁻ + H₂O + 2 H⁺ + 2 e⁻ ⇌ [RuF₂(OH)₃(H₂O)]⁻", "what": "Reduction of Ru(VI) with 2 × fluoride, at a net charge of −1, to Ru(IV), with a proton for each electron", "ligand": {"name": "fluoride", "as_a_neutral_molecule": "HF", "SMILES_without_its_movable_protons,_and_with_its_donors_numbered": "[F-:1]"}, "about": "An equilibrium in water at 25 °C and infinite dilution, of the sort that decides what wet etches, cleans and polishes dissolve and keep in solution. A complex here has one central atom, and is given in its lowest form found, with whatever number of bound waters that has. Ions and ligands are crossed to fill series, so many of these species would really precipitate, polymerise or react further, or form too slowly to be seen, and none of that is considered.", "series": ["Reduction of M(VI) with 2 × fluoride, at a net charge of −1, to M(IV), with a proton for each electron", "Reduction of Ru(VI) with 2 × L, at a net charge of −1, to Ru(IV), with a proton for each electron", "Reduction of Ru(VI) with n × fluoride, at a net charge of −1, to Ru(IV), with a proton for each electron", "Reduction of Ru(VI) with 2 × fluoride, at a net charge of q, to Ru(IV), with a proton for each electron"], "method": {"solvent": "There are two models of the water, both inside a continuum. The fuller one gives each solute 12 explicit outer waters, beyond any that are bound to its centre. The other has no outer waters. The continuum has no hydrogen bonds, and hydrates small or highly charged ions too weakly, so without outer waters a reaction that neutralises charge is often too favourable by many powers of ten.", "structures": "The learned potential OrbMol-v2, with a cheap continuum and corrections from DFT, searched the number of bound waters, the donors, the protons' places, the shape and the conformation. The lowest forms were then relaxed in B3LYP-D4 by PySCF, in C-PCM water with SMD's radii, with def2-SVP on H to F, def2-TZVP on heavier atoms (less the main groups' f functions), and diffuse functions on N, chalcogens and halogens. They were ranked by their free energy in ωB97M-V, the main method, less 8 kJ/mol for each bound water, which is our estimate of its gain from outer waters. The lowest was given outer waters, as were any close second and any likely form with one or two more bound waters, which may last only among outer ones. The lowest of those was then taken, by that method and the potential's vibrations, or by DFT's own where those were in doubt. It's used in every method. The model with no outer waters uses the form from which that cluster was begun, which needn't be its own lowest. Except under its clusters, a species is described below as it is with no outer waters.", "outer_waters": "The learned potential searched about 250 arrangements of the outer waters on that form, and B3LYP-D4 relaxed the whole of the likeliest cluster in which the solute keeps its protons and ligands. Its vibrations are from one-sided differences of DFT's forces, less the potential's estimate of their anharmonic error. A solute X has the chemical potential of X(H₂O)₁₂, less that of (H₂O)₁₂ at a twelfth of the liquid's concentration. One minimum so stands for the liquid's many arrangements. Bound waters may come off as it relaxes, which leaves more than 12 outer ones, and those further ones are subtracted at water's own chemical potential. The solute's conformation isn't searched again among the waters, so it may keep an inner hydrogen bond that they would really open. A free ligand, or an ion with only water's ligands, usually has the mean of two or three independent searches. Any CCSD(T) value with outer waters is ωB97M-V's, plus what CCSD(T) changes in the reaction without them, in which each proton is for this counted as H₃O⁺ less H₂O. There is none if a species has another form among the waters.", "free_energies": "All methods share the terms for nuclear motion: a rigid rotor with B3LYP-D4's unscaled harmonic vibrations, from differences of its forces, with Grimme's free-rotor entropy for modes under about 100 cm⁻¹. Small imaginary wavenumbers, which waters' nearly free turns often give, count as real. The terms include the spin's multiplicity and the symmetry number, which for a complex and its clusters is that of its donors on the nearest ideal polyhedron, halved if it's chiral and its ligand isn't. A linear complex has the whole molecule's, if that is larger. Other forms, conformers and orbital degeneracy aren't counted. Solutes are at 1 mol/L, and water is the pure liquid.", "stand_ins": "So it searched again, with a closed-shell element standing in for the centre, for the forms and outer waters of [RuO₂F₂(OH)]⁻, and for the forms and outer waters of [RuF₂(OH)₃(H₂O)]⁻. DFT relaxed both results with the real element, and the second was taken if it was clearly lower or a new form.", "energies": "Final energies are single points by PySCF, in the def2-TZVPD basis with density fitting, in SMD's continuum of water at 25 °C, with SMD18's radii for Br and I and at least 2 Å for each metal. Elements past Kr have def2's scalar-relativistic core potentials, and there is no other relativity, no spin–orbit coupling and no counterpoise correction. The second continuum is C-PCM, with 1.2 times the van der Waals radii (1.32 Å for H, and at least 2.4 Å for metals) and no surface tensions. The values in a vacuum are on the same structures. There most ions with two or more negative charges don't bind their last electrons, which only the basis holds in. Open shells are unrestricted. Several fillings of the centre's open shell were tried where its levels lie close. ", "water": "With outer waters, a water molecule's chemical potential is the step from (H₂O)₁₂ to (H₂O)₁₃, by the means of about 16 searches of each. Without them, it's that of one molecule in the continuum, at 55.34 mol/L.", "electrons": "The electron is at the standard hydrogen electrode, with H₂ gas at 1 bar calculated in the same method.", "properties": "Charges, spins and Wiberg's bond orders are of ωB97M-V's orbitals in SMD, in intrinsic atomic orbitals that are built on the free atoms' Hartree–Fock orbitals. The frontier levels are that calculation's too, where the lowest empty one is often a diffuse state, and the dipole is about the centre of mass.", "tests": "Of 464 species that were searched again with twice the starts, 13 came out over 14 kJ/mol lower with outer waters, which is 2.5 powers of ten in a constant, and 13 as much higher. The largest fall was 25 kJ/mol. Of 925 searches of outer waters on ions that had several, 1 ended over 25 kJ/mol above their middle one, or the lower of two. Such a stray is left out, but wouldn't be noticed in a complex with a ligand, which nearly always has only one. In 189 reactions with no outer waters, ωB97M-V/def2-QZVPPD was 2.9 kJ/mol from the main method on average (4.2% of their free energies' mean size). In 189 reactions with no outer waters, ωB97M-V by Psi4 was 0.9 kJ/mol from the main method on average (1.3% of their free energies' mean size).", "runs": "The runs below include those on rival forms, whose warnings needn't apply to the forms that are used."}, "results": [{"model": "with 12 outer waters", "equation": "[RuO₂F₂(OH)]⁻ + H₂O + 2 H⁺ + 2 e⁻ ⇌ [RuF₂(OH)₃(H₂O)]⁻", "known_error": "Against 76 potentials that were measured, or follow from measured constants, ωB97M-V's values with 12 outer waters were 0.20 V off on average (34% of their mean size), with a mean error of +0.12. The other methods' average misses were: PBE0-D3(BJ) 0.19, r²SCAN-D4 0.31, CCSD(T) 0.08 (on 12). Between like-charged cases that differ only in the ion or the ligand, the 104 changes were off by 35% of their measured mean size, and 96% of the 83 of 0.2 V or more had the right sign. Within one oxidation state, the 46 changes were off by 14% of their measured mean size, and 100% of the 35 of 0.2 V or more had the right sign. The check of ωB97M-V, whose marks were 0.3 V, 50% and 85%, was passed. For the 6 with this case's charges, the mean error was +0.17, with a standard deviation of 0.39. Too few have this ion or this ligand to give an error for those.", "scatter": "Independent searches of one solute's outer waters scatter by about 6 kJ/mol, which here is a standard deviation of about 0.04 in the value.", "standard potential against the hydrogen electrode, in V": {"ωB97M-V": 1.48, "PBE0-D3(BJ)": 1.2, "r²SCAN-D4": 0.9}, "agreement": "The 3 methods agree in sign, and span 0.58, or 39% of ωB97M-V's value. They share the structures and the model of the water, whose errors aren't in that spread."}, {"model": "with no outer waters", "equation": "[RuO₂F₂(OH)]⁻ + H₂O + 2 H⁺ + 2 e⁻ ⇌ [RuF₂(OH)₃(H₂O)]⁻", "known_error": "Against 76 potentials that were measured, or follow from measured constants, ωB97M-V's values with no outer waters were 0.47 V off on average (83% of their mean size), with a mean error of +0.43. The other methods' average misses were: PBE0-D3(BJ) 0.36, r²SCAN-D4 0.27, LC-ωPBE-D3(BJ) 0.44, CCSD(T) 0.29 (on 12). Between like-charged cases that differ only in the ion or the ligand, the 104 changes were off by 29% of their measured mean size, and 99% of the 83 of 0.2 V or more had the right sign. Within one oxidation state, the 46 changes were off by 18% of their measured mean size, and 100% of the 35 of 0.2 V or more had the right sign. The check of ωB97M-V, whose marks were 0.3 V, 50% and 85%, was missed. For the 6 with this case's charges, the mean error was +0.29, with a standard deviation of 0.45. Too few have this ion or this ligand to give an error for those.", "standard potential against the hydrogen electrode, in V": {"ωB97M-V": 1.26, "PBE0-D3(BJ)": 1.01, "r²SCAN-D4": 0.67, "LC-ωPBE-D3(BJ)": 1.23}, "agreement": "The 4 methods agree in sign, and span 0.59, or 47% of ωB97M-V's value. They share the structures and the model of the water, whose errors aren't in that spread.", "in_another_continuum": {"ωB97M-V in C-PCM": 1.2}}], "change_per_unit_of_pH_V": -0.059, "free_energy's_parts_kJ_per_mol, with H₂ as the reductant": {"ωB97M-V energy in a vacuum": -260.6, "ωB97M-V SMD solvation": -67.7, "B3LYP-D4 nuclear motion, with spin and symmetry": 84.7, "total with no outer waters": -243.7, "ωB97M-V change to the model with outer waters": -41.3, "total with 12 outer waters": -285.0}, "species": [{"species": "[RuO₂F₂(OH)]⁻", "spin": "triplet", "spins_tried": ["triplet", "singlet"], "ωB97M-V_⟨S²⟩": 2.01, "coordination_number": 5, "shape": "trigonal bipyramidal", "opposite_each_other": ["F and F"], "bonds_to_the_centre": [{"donor": "F", "B3LYP-D4_lengths_Å": [1.957, 1.966], "ωB97M-V_bond_orders": [0.41, 0.4]}, {"donor": "O", "B3LYP-D4_lengths_Å": [1.711, 1.711], "ωB97M-V_bond_orders": [1.48, 1.48]}, {"donor": "OH", "B3LYP-D4_lengths_Å": [1.878], "ωB97M-V_bond_orders": [0.68]}], "ωB97M-V_charges_e": {"Ru": 1.9, "F, on average": -0.67, "O, on average": -0.58, "OH": -0.4}, "ωB97M-V_spin_on_the_centre": 1.05, "most_positive_proton": {"on": "O", "ωB97M-V_charge_e": 0.411, "B3LYP-D4_bond_length_Å": 0.977}, "ωB97M-V_levels_eV": {"highest filled": -9.936, "lowest empty": -1.713}, "ωB97M-V_dipole_D": 2.89, "ωB97M-V_SMD_solvation_energy_kJ_per_mol": -240.1, "B3LYP-D4_zero_point_energy_kJ_per_mol": 61.3, "symmetry_number": 2, "searched": {"relaxations by the learned potential": 528, "constitutions ranked by DFT": 26, "forms that DFT began to relax": 23}, "other_forms": [{"form": "[RuO₂F₂(OH)]⁻", "spin": "singlet", "shape": "trigonal bipyramidal", "donors": {"F": 2, "O": 2, "OH": 1}, "free_energy_above_it_with_no_outer_waters_kJ_per_mol": {"ωB97M-V": 5.1, "PBE0-D3(BJ)": 13.2, "r²SCAN-D4": 11.8, "LC-ωPBE-D3(BJ)": 17.1}}], "B3LYP-D4_harmonic_wavenumbers_cm⁻¹": "162 219 252 256 260 290 309 448 488 506 647 873 915 924 3693", "B3LYP-D4_atoms_Å": "Ru 0.000 0.000 0.000; F 1.738 -0.697 0.570; F -1.602 0.981 -0.578; O -0.800 -0.646 1.367; O 0.846 1.676 -0.008; O -0.062 -1.037 -1.360; H 0.212 2.367 -0.280", "forms_compared_with_outer_waters": {"about": "Each is from its own search, and as DFT left it. Their free energies are by ωB97M-V and the learned potential's vibrations, and are unsure by about 10 kJ/mol. ", "forms": [{"form": "[RuO₂F₂(OH)]⁻", "spin": "triplet", "shape": "trigonal bipyramidal", "donors": {"F": 2, "O": 2, "OH": 1}, "free_energy_kJ_per_mol": 0}, {"form": "[RuO₂F₂(OH)]⁻", "spin": "singlet", "shape": "trigonal bipyramidal", "donors": {"F": 2, "O": 2, "OH": 1}, "free_energy_kJ_per_mol": 32}, {"form": "[RuO₂F₂(OH)(H₂O)]⁻", "spin": "triplet", "shape": "octahedral", "donors": {"F": 2, "O": 2, "OH": 1, "H₂O": 1}, "free_energy_kJ_per_mol": 46}]}, "its_clusters_with_outer_waters": [{"hydrogen_bonds_given_to_the_outer_waters": 1, "hydrogen_bonds_taken_from_them": 5, "ωB97M-V_charge_on_them_e": -0.11, "B3LYP-D4_bonds_to_the_centre_Å": {"F": [1.965, 1.991], "O": [1.709, 1.715], "OH": [1.852]}, "ωB97M-V_chemical_potential_less_that_with_no_outer_waters_kJ_per_mol": 7.7}], "the_first_cluster's_B3LYP-D4_atoms_Å": "Ru 0.000 0.000 0.000; F 1.643 0.737 -0.787; F -1.714 -0.567 0.840; O 0.871 -0.782 1.246; O -0.583 1.755 0.090; O -0.291 -0.997 -1.366; H -1.510 1.932 0.476; O -1.965 0.893 3.186; H -1.797 0.178 2.541; H -2.378 1.580 2.617; O -3.274 5.037 0.602; H -3.283 5.258 -0.341; H -2.418 5.404 0.947; O 2.678 0.611 3.528; H 3.371 0.876 4.150; H 3.036 0.840 2.631; O 0.428 2.181 3.874; H 1.197 1.569 3.775; H -0.374 1.653 3.658; O 3.334 4.047 1.155; H 2.365 3.983 1.360; H 3.732 4.447 1.943; O 0.675 3.701 1.654; H 0.594 3.196 2.508; H 0.330 3.068 0.987; O -3.679 0.030 5.176; H -3.212 0.199 6.008; H -3.060 0.343 4.474; O -2.911 2.403 1.078; H -3.547 1.842 0.584; H -3.103 3.353 0.859; O -0.901 5.923 1.605; H -0.322 5.118 1.662; H -1.001 6.226 2.520; O -2.668 0.192 -2.830; H -3.220 0.236 -2.019; H -1.832 -0.191 -2.513; O 3.616 1.291 1.049; H 2.934 1.057 0.386; H 3.600 2.277 1.077; O -3.989 0.282 -0.335; H -3.246 -0.173 0.119; H -4.779 -0.249 -0.149"}, {"species": "[RuF₂(OH)₃(H₂O)]⁻", "spin": "triplet", "spins_tried": ["triplet", "singlet"], "ωB97M-V_⟨S²⟩": 2.009, "coordination_number": 6, "shape": "octahedral", "opposite_each_other": ["F and OH", "F and OH", "H₂O and OH"], "bonds_to_the_centre": [{"donor": "F", "B3LYP-D4_lengths_Å": [1.962, 2.009], "ωB97M-V_bond_orders": [0.44, 0.37]}, {"donor": "OH", "B3LYP-D4_lengths_Å": [1.926, 1.933, 1.947], "ωB97M-V_bond_orders": [0.69, 0.69, 0.66]}, {"donor": "H₂O", "B3LYP-D4_lengths_Å": [2.166], "ωB97M-V_bond_orders": [0.24]}], "ωB97M-V_charges_e": {"Ru": 1.73, "F, on average": -0.7, "OH, on average": -0.5, "H₂O": 0.16}, "ωB97M-V_spin_on_the_centre": 1.65, "most_positive_proton": {"on": "O", "ωB97M-V_charge_e": 0.439, "B3LYP-D4_bond_length_Å": 0.973}, "ωB97M-V_levels_eV": {"highest filled": -9.23, "lowest empty": -0.481}, "ωB97M-V_dipole_D": 7.25, "ωB97M-V_SMD_solvation_energy_kJ_per_mol": -338.6, "B3LYP-D4_zero_point_energy_kJ_per_mol": 180.7, "symmetry_number": 1, "searched": {"relaxations by the learned potential": 528, "constitutions ranked by DFT": 29, "forms that DFT began to relax": 27}, "other_forms": [{"form": "[RuF₂(OH)₃]⁻", "spin": "singlet", "shape": "trigonal bipyramidal", "donors": {"F": 2, "OH": 3}, "free_energy_above_it_with_no_outer_waters_kJ_per_mol": {"ωB97M-V": 16.8, "PBE0-D3(BJ)": 21.6, "r²SCAN-D4": 35.5, "LC-ωPBE-D3(BJ)": 27.4}}], "B3LYP-D4_harmonic_wavenumbers_cm⁻¹": "99 131 172 184 196 208 223 236 241 249 265 335 342 370 448 470 532 546 570 611 701 835 927 950 1588 3728 3739 3746 3764 3802", "B3LYP-D4_atoms_Å": "Ru 0.000 0.000 0.000; F -0.130 -0.608 1.911; F 0.442 -1.845 -0.501; O 1.870 0.432 0.228; O 0.086 0.598 -1.851; O -2.052 -0.594 -0.358; O -0.637 1.716 0.599; H 2.107 0.240 1.151; H -0.625 2.360 -0.128; H -2.478 -0.103 -1.081; H 0.982 0.917 -2.049; H -2.634 -0.484 0.413", "its_clusters_with_outer_waters": [{"hydrogen_bonds_given_to_the_outer_waters": 5, "hydrogen_bonds_taken_from_them": 9, "ωB97M-V_charge_on_them_e": -0.26, "B3LYP-D4_bonds_to_the_centre_Å": {"F": [1.96, 2.042], "OH": [1.923, 1.954, 1.962], "H₂O": [2.082]}, "ωB97M-V_chemical_potential_less_that_with_no_outer_waters_kJ_per_mol": -24.6}], "the_first_cluster's_B3LYP-D4_atoms_Å": "Ru 0.000 0.000 0.000; F 0.053 0.103 2.039; F -0.023 -1.946 0.236; O 1.950 0.028 -0.114; O -0.053 -0.238 -1.947; O -2.080 -0.049 0.069; O -0.100 1.919 -0.068; H 2.354 0.072 0.780; H 0.722 2.316 -0.435; H -2.569 0.268 -0.754; H 0.811 -0.585 -2.252; H -2.511 0.423 0.836; O -2.058 -3.655 -3.306; H -1.890 -4.072 -4.165; H -2.062 -2.683 -3.491; O 2.364 2.440 -1.329; H 3.057 2.979 -0.920; H 2.445 1.540 -0.928; O -1.756 3.086 -1.962; H -1.295 2.728 -1.168; H -1.087 2.906 -2.659; O -3.254 1.327 2.050; H -2.661 2.125 2.050; H -4.138 1.645 1.814; O -3.378 0.864 -2.034; H -3.010 0.277 -2.733; H -2.869 1.709 -2.116; O -1.369 3.256 1.917; H -0.859 2.818 1.188; H -1.649 4.109 1.553; O -1.982 -0.930 -3.610; H -1.225 -0.692 -2.998; H -1.705 -0.638 -4.492; O -1.988 -0.640 3.637; H -2.634 -0.016 3.254; H -1.188 -0.456 3.097; O 0.426 2.067 -3.424; H 0.180 1.239 -2.948; H 1.165 2.401 -2.881; O 2.637 -1.155 -2.428; H 2.595 -0.753 -1.526; H 3.111 -0.504 -2.967; O 2.630 0.178 2.650; H 1.645 0.195 2.612; H 2.887 1.075 2.910; O 0.207 -3.908 -1.652; H 0.123 -3.180 -1.003; H -0.584 -3.824 -2.228"}], "run_times": ["a search by a learned potential (OrbMol-v2, with a cheap continuum), with single points and forces by B3LYP-D4 in C-PCM water in PySCF, 4 runs (12 to 15 atoms): 128 to 283 s each on 8 vCPUs (AMD EPYC).", "relaxation of the likeliest forms by B3LYP-D4 in C-PCM water, in PySCF, 6 runs (10 to 13 atoms): 132 to 701 s each on 8 vCPUs (AMD EPYC, Intel Xeon).", "a search by a learned potential (OrbMol-v2, with a cheap continuum and a closed-shell stand-in for the centre), with single points and forces by B3LYP-D4 in C-PCM water in PySCF, 4 runs (10 to 12 atoms): 112 to 172 s each on 8 vCPUs (AMD EPYC, Intel Xeon).", "relaxation of the likeliest forms by B3LYP-D4 in C-PCM water, in PySCF, 3 runs (3 to 10 atoms): 17 to 241 s each on 4 vCPUs (AMD EPYC).", "a search by a learned potential (OrbMol-v2, with a cheap continuum), with single points by B3LYP-D4 in C-PCM water in PySCF (3 atoms): 18 s on 8 vCPUs (AMD EPYC).", "vibrations by B3LYP-D4 in C-PCM water, in PySCF, 5 runs (2 to 9 atoms): 5 to 149 s each on 4 vCPUs (AMD EPYC).", "def2-TZVPD single points in PySCF, in four functionals in SMD water, and in ωB97M-V also in C-PCM and a vacuum, 15 runs (2 to 12 atoms): 5 to 408 s each on 4 vCPUs (AMD EPYC).", "a search for forms with more bound waters by a learned potential (OrbMol-v2, with a cheap continuum), with single points by B3LYP-D4 in C-PCM water in PySCF (10 atoms): 36 s on 8 vCPUs (AMD EPYC).", "a search of outer waters by a learned potential (OrbMol-v2, with a cheap continuum), 4 runs (43 to 48 atoms): 371 to 842 s each on 32 vCPUs (AMD EPYC, Intel Xeon).", "relaxation with outer waters by B3LYP-D4 in C-PCM water, in PySCF, 8 runs (43 to 48 atoms): 588 to 2,098 s each on 16 vCPUs (AMD EPYC, Intel Xeon).", "a search of outer waters by a learned potential (OrbMol-v2, with a cheap continuum), with a closed-shell stand-in for the centre, 4 runs (43 to 48 atoms): 522 to 1,041 s each on 32 vCPUs (AMD EPYC, Intel Xeon).", "def2-TZVPD single points in PySCF, in three functionals in SMD water, 4 runs (43 to 48 atoms): 1,030 to 1,402 s each on 16 vCPUs (AMD EPYC).", "vibrations with outer waters by B3LYP-D4 in C-PCM water, in PySCF, 4 runs (43 to 48 atoms): 1,076 to 2,146 s each on 32 vCPUs (AMD EPYC).", "vibrations by B3LYP-D4 in C-PCM water, in PySCF (12 atoms): 105 s on 16 vCPUs (AMD EPYC).", "relaxation by B3LYP-D4 in C-PCM water, in PySCF (2 atoms): 17 s on 4 vCPUs (AMD EPYC)."]}